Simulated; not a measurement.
{"formula": "TiNb3", "space_group": "Fm-3m", "property": "Bader charges", "method": {"name": "r²SCAN, with Bader's analysis of the density", "program": "our DFT code", "known_error": "In our tests on over 100 crystals, our DFT code's and VASP's mean charges of an element differed by 0.01 e in the median, and by about 0.3 e at most, in perchlorates, where our DFT code's match a calculation with all the electrons."}, "notes": ["A Bader charge is not an oxidation state: in a salt it's usually smaller, and in an alloy it also counts how the atoms share the space.", "Our own script averages the atoms' charges, and gives any maximum of the density on a bond between two like atoms of a non-metal or metalloid to those atoms.", "Electrons between the atoms, as in an electride, count as an atom's unless the density has a maximum there.", "The remaining notes are on the crystal's structure and ground state.", "r²SCAN can give a metal moments that are too large, or that the real one lacks, and can choose the wrong order."], "values": {"mean_charges_e": {"Ti": 0.89, "Nb": -0.3}, "mean_basin_volumes_Å3": {"Ti": 12.1, "Nb": 19.8}}, "structure": {"cell": {"a": 6.584}, "sites": [["Ti", "4a", 0, 0, 0], ["Nb", "4b", 0.5, 0.5, 0.5], ["Nb", "8c", 0.25, 0.25, 0.25]], "relaxed_in": "r²SCAN", "starting_structure": "a calculated one from the Open Quantum Materials Database"}, "ground_state": {"method": "r²SCAN", "program": "our DFT code", "energy_above_hull_meV_per_atom": 43, "magnetic_order": "ferromagnetic"}, "run_times": {"this_property": ["Our DFT code, r²SCAN single point with Bader charges (4 atoms, 16×16×16 k-mesh, spin-polarised): 39 s on 4 vCPUs (AMD EPYC)."]}}